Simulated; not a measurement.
{"formula": "TiTa(PO4)3", "space_group": "R3c", "property": "elastic stiffness", "method": {"name": "r²SCAN, from the stresses under strains of about 1% with the atoms relaxed, at 0 K", "program": "dft", "known_error": "In our tests of r²SCAN on semiconductors and insulators without moments, the bulk modulus was typically 6% from the measured one (167 crystals), and the shear modulus 4%, mostly too high (57)."}, "notes": ["The constants are the independent ones, in Voigt's notation, with x along a and y in the plane of a and b.", "The first three moduli are a polycrystal's, as Hill's means of Reuss's and Voigt's bounds, and they give the sound speeds and the Debye temperature. The hydrostatic bulk modulus is a single crystal's, in the limit of zero pressure. The minimum conductivity is Cahill's estimate of what vibrations alone would carry in the same solid fully disordered, at high temperature, and isn't the crystal's.", "An elastically stable crystal can still have unstable vibrations.", "The values leave out spin–orbit coupling.", "The remaining notes are on the crystal's structure and ground state.", "In a wide-gap oxide of Ti, V, Nb, Ta, Mo or W, the gap in r²SCAN is typically 0 to 15% below the measured edge of absorption, by our tests."], "caution": "Some of these results are doubtful; see the notes after them.", "values": {"bulk_modulus_GPa": 101, "shear_modulus_GPa": 47.4, "young_modulus_GPa": 123, "poisson_ratio": 0.3, "elastically_stable": true, "elastic_constants_GPa": {"C11": 240, "C12": 115, "C13": 83.4, "C33": 78.5, "C44": 57.7, "C14": -12.1}, "density_g_per_cm3": 3.61, "hydrostatic_bulk_modulus_GPa": 78.2, "bulk_modulus_bounds_GPa": [78.2, 125], "shear_modulus_bounds_GPa": [40.6, 54.1], "universal_anisotropy_index": 2.3, "bulk_over_shear_modulus": 2.14, "young_moduli_along_x_y_z_GPa": [143, 143, 39.3], "linear_compressibilities_along_x_y_z_per_TPa": [-0.35, -0.35, 13.5], "longitudinal_sound_speed_km_per_s": 6.75, "transverse_sound_speed_km_per_s": 3.62, "mean_sound_speed_km_per_s": 4.05, "debye_temperature_K": 501, "minimum_lattice_thermal_conductivity_W_per_m_K": 1.3}, "structure": {"cell": {"a": 8.615, "c": 22.071}, "sites": [["Ti", "6a", 0, 0, 0.002], ["Ta", "6a", 0, 0, 0.2195], ["P", "18b", 0.0071, 0.2853, 0.1095], ["O", "18b", 0.0341, 0.1984, 0.054], ["O", "18b", 0.0286, 0.2011, 0.7679], ["O", "18b", 0.1656, 0.4698, 0.8327], ["O", "18b", 0.1692, 0.4693, 0.1195]], "relaxed_in": "r²SCAN", "starting_structure": "a calculated one from the Materials Project"}, "ground_state": {"method": "r²SCAN", "program": "dft", "energy_above_hull_meV_per_atom": 0, "magnetic_order": "none"}, "notes_on_the_results": {"notes": ["The crystal is so anisotropic that its polycrystal's bulk modulus, and what follows from that, is only a rough guide."]}, "run_times": {"this_property": ["r²SCAN relaxation in a fixed cell for the elastic constants, 5 runs (34 atoms, 50 k-points): from 28 s (5 steps) to 78 s (9 steps) on 16 vCPUs (AMD EPYC), summing to 4.8 min."]}}